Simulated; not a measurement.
{"formula": "Rb3YAc2S6", "space_group": "C2/m", "property": "refractive index and optical absorption", "method": {"name": "r²SCAN+rVV10 by independent particles, moved to HSE06's gap, without excitons, local fields, phonons or spin–orbit coupling", "program": "dft", "known_error": "In our tests on 54 crystals with direct gaps over 1.2 eV, it missed the refractive index measured below the gap by 3% on average, while Abbe numbers were about a quarter too high, and absorption near the edge was often only half the measured."}, "notes": ["The onsets share the error of HSE06's gap. In our tests on 150 semiconductors to which it gave 1 to 4 eV, HSE06 missed the measured gap by 0.3 eV on average, and was up to about 1 eV too narrow in ionic ones.", "Coordinates of k are in the reciprocal axes of the conventional cell.", "The remaining notes are on the crystal's structure and ground state.", "The gap in r²SCAN+rVV10 is typically 20 to 30% too narrow, by our tests."], "caution": "Some of these results are doubtful; see the notes after them.", "structure": {"cell": {"a": 7.462, "b": 12.925, "c": 8.022, "beta": 108.11}, "sites": [["Rb", "2a", 0, 0, 0], ["Rb", "4g", 0, 0.332, 0], ["Y", "2d", 0, 0.5, 0.5], ["Ac", "4h", 0, 0.1665, 0.5], ["S", "4i", 0.2538, 0, 0.702], ["S", "8j", 0.2243, 0.343, 0.702]], "relaxed_in": "r²SCAN+rVV10", "starting_structure": "a calculated one from the Alexandria database"}, "values": {"refractive_index_at_long_wavelengths": 2.08, "electronic_permittivity": 4.33, "refractive_index_at_589_nm": 2.17, "refractive_index_at_589_nm_by_polarisation": {"perpendicular to the ab plane": 2.1, "along b": 2.2, "along a": 2.2}, "birefringence_at_long_wavelengths": 0.083, "birefringence_at_589_nm": 0.102, "abbe_number": 17, "onset_of_direct_absorption_at_1_per_μm_eV": 3.78, "onset_above_band_gap_eV": 0.19, "onset_of_direct_absorption_at_10_per_μm_eV": 3.98, "direct_absorption_at_589_nm_per_μm": 0, "efficiency_of_an_ideal_solar_cell_0.5_μm_thick_by_direct_absorption_percent": 0.3}, "ground_state": {"method": "r²SCAN+rVV10", "program": "dft", "energy_above_hull_meV_per_atom": 15, "magnetic_order": "none"}, "notes_on_the_results": {"notes": ["Every transition is moved up by 0.62 eV, which makes the least direct gap 3.73 eV, as in HSE06. The band gap in HSE06 is 3.59 eV, and without phonons nothing is absorbed between the two.", "The transition across r²SCAN+rVV10's least direct gap, at the zone-boundary point k = (0.5, 0.5, −0.5), is forbidden or nearly so: its Kane energy 2|p|²/m is under 0.01 eV. The first transition at that point whose mean Kane energy is 1 eV or more lies 0.05 eV higher.", "The polarisations' onsets lie close together: their spread, from where one reaches 1 per μm to where all do, is 0.06 eV.", "Up to 11 eV, the mean ε₂, smoothed by 0.1 eV, has a peak of 6.4 at 7.7 eV.", "Spin–orbit coupling, which is left out, narrows the least direct gap by 0.07 eV, and may move the onsets by as much."]}, "run_times": {"this_property": ["HSE06 single point with band energies (12 atoms, 3×3×3 k-mesh, bands at 7 k-points): 46 s on 16 vCPUs (Intel Xeon).", "r²SCAN+rVV10 single point with independent-particle optics, 2 runs (12 atoms, 48 k-points): 1.7 min (1 k-point for the optics, 56 empty bands) and 15 min (94 empty bands, k·p interpolation between the k-points) on 4 vCPUs (Intel Xeon).", "Together these used 79 vCPU-minutes."]}}